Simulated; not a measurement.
{"formula": "Li2ZrTeO6", "space_group": "R3", "property": "band gap", "method": {"name": "HSE06, without phonons or spin–orbit coupling, but for the values that name the coupling", "program": "dft"}, "notes": ["HSE06's band edges were sought on its k-mesh, at points where the ground state's bands lie at or near their edges, and where its own levels pointed to a narrower gap. So a place that symmetry doesn't fix is usually taken from those bands, and is only rough.", "The change that spin–orbit coupling makes to the gap is from HSE06 made self-consistent with it.", "Coordinates of k are in the reciprocal axes of the conventional cell."], "caution": "The crystal's structure or ground state is in some doubt; see the notes after the results.", "values": {"band_gap_eV": 4.86, "gap_type": "indirect", "valence_top_at": "near k = (0.39, −0.08, 0.38)", "conduction_bottom_at": "zone-boundary point k = (0, 0.5, 1)", "least_direct_gap_eV": 5.22, "least_direct_gap_at": "zone-boundary point k = (0, 0.5, 1)", "band_gap_with_spin_orbit_eV": 4.87, "least_direct_gap_with_spin_orbit_eV": 5.22}, "structure": {"cell": {"a": 5.167, "c": 13.898}, "sites": [["Li", "3a", 0, 0, 0], ["Li", "3a", 0, 0, 0.5111], ["Zr", "3a", 0, 0, 0.7254], ["Te", "3a", 0, 0, 0.2211], ["O", "9b", 0.0359, 0.7083, 0.2951], ["O", "9b", 0.048, 0.3608, 0.8025]], "relaxed_in": "r²SCAN", "starting_structure": "a measured one from the Crystallography Open Database"}, "measured": ["The measured optical gap is 4.06 eV, at an unstated temperature, taken here to be of the form with space group R3 (quoted by Wang et al., Dalton Transactions, 2022).", "A measured optical gap includes the effect of vibrations, which usually narrow it, by as much as 1 eV in the widest gaps. The exciton's binding lowers it too, and only some calculations include that. It can lie above a calculated one where the gap is indirect or forbidden, or where it is read from a Tauc plot, which depends on the kind of transition that is assumed."], "ground_state": {"method": "r²SCAN", "program": "dft", "energy_above_hull_meV_per_atom": 0, "band_gap_eV": 3.74, "band_gap_with_spin_orbit_eV": 3.75, "magnetic_order": "none"}, "notes_on_the_results": {"notes": ["The remaining notes are on the crystal's structure and ground state.", "The crystal's relaxation moved far from the starting structure."], "on_the_method": {"known_error": "In our tests on crystals other than halides to which it gave 4 to 6 eV, HSE06 missed 14 measured band gaps by 0.4 eV on average, nearly always too narrow, and 28 edges of absorption by as much, either way."}}, "run_times": {"this_property": ["HSE06 single point with band energies, 2 runs (10 atoms): 11 s (4×4×4 k-mesh, bands at 1 k-point) and 12 s (50 k-points, bands at 2 k-points) on 16 vCPUs (AMD EPYC).", "HSE06+SOC single point with band energies (10 atoms, 50 k-points, bands at 2 k-points): 44 s on 16 vCPUs (AMD EPYC).", "Together these used 18 vCPU-minutes."]}}